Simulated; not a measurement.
{"formula": "Al2O3", "space_group": "R-3c", "property": "a dopant's or impurity's charge states, levels and formation energy", "of": {"defect": "Li on Al's site"}, "series": ["Guests on Al's site in Al2O3 (R-3c)", "Li on Al's site in different crystals"], "results": {"r²SCAN": {"method": {"name": "r²SCAN supercell at one k-point, searched from several starting structures in PBEsol, with more supplied afterwards, corrected for its size, and set against HSE06's band edges, with the energies of the states that are stable or nearly so from a larger supercell of 190 atoms", "program": "VASP 6.6.1 for the supercells and the alignment of the band edges, and our DFT code for the host's permittivities, gap in HSE06 and competing phases, with our own scripts for the search, the relaxations and the size correction", "known_error": "As it's run here, against 16 measured levels of s and p elements on a site (12 in Si or Ge), this method was 0.09 eV off on average, or 7% of the gap (34% at worst), where guessing mid-gap is 31% off. That passed our mark. It gave no value for 2 more. The tests of the method as it's run here weren't blind: the calculation, and our rules for which values count, were refined after results on those cases had been seen, though nothing was fitted to them. Localised holes have come out as much as 0.8 eV too deep, which for Zn in Ga₂O₃ was 108% of the measured depth. Formation energies were checked only for 8 interstitial 3d metals in Si, and were 0.43 eV (16%) from measured ones on average, and mostly too low.", "formation_energies": "They are VASP's, all lowered by 0.07 eV, which is our DFT code's difference from it on single points at a charge of −2, each with its own elements. That is because VASP's PAW files here are lighter."}, "values": {"host_band_gap_in_HSE06_eV": 8.11, "stable_charges": [0, -1, -2], "further_charges_may_be_stable": true, "transition_levels": [{"charges": "0/-1", "above_valence_band_eV": null, "below_conduction_band_eV": null}, {"charges": "-1/-2", "rests_on": "the carrier's orbital in the distorted cell without it, which avoids self-interaction", "above_valence_band_eV": 2.43, "below_conduction_band_eV": 5.68, "kind": "hole localised at the defect"}], "formation_energy_with_fermi_level_at_valence_band_top_eV": {"0": null, "-1": 5.35, "-2": 7.78}, "formation_energy_with_fermi_level_in_mid_gap_eV": -0.33, "growth_for_these_energies": {"favours_the_defect": "most", "chemical_potentials_from_elements_at_0_K_eV": {"Li": -3.39, "Al": -6.62}, "in_equilibrium_with": ["O₂ gas at 1000 K and 1 bar", "solid LiAl₅O₈ from the Materials Project"]}, "unpaired_electrons": {"-1": 1, "-2": 0}, "capture_of_a_carrier": {"charge_before": -1, "captures": "electron", "zero_phonon_line_eV": 5.68, "relaxation_energy_eV": 1.41, "mean_phonon_energy_meV": 78, "huang_rhys_factor": 18.0, "classical_barrier_to_nonradiative_capture_eV": 3.24, "emission_peak_if_radiative_eV": 4.27, "emission_width_at_300_K_eV": 0.82}}, "bader_charges": {"method": "Bader's partition of r²SCAN's density in our DFT code, on VASP's structures and spins, in units of e. They are usually much smaller than formal charges.", "by_the_cell's_charge": {"−2": {"guest": 0.89, "atom_that_it_replaces": 2.6, "nearest_neighbours": [{"element": "O", "count": 6, "mean_charge": -1.72, "in_the_perfect_crystal": -1.73}]}}}, "second_code": {"method": "Our DFT code repeated the stable states in r²SCAN as single points on VASP's structures and spins, with its own PAW files and its own energies of the elements. It then searched each for a lower electronic state, with the spin free and the atoms held. The structures, the band edges, any change in a larger supercell and any hydrogen-like estimate are taken from the first calculation, so those aren't checked. For a localised carrier only the closed shell at its structure was repeated, since its energy is taken from that.", "levels_above_valence_band": {"(−1/−2)": {"VASP_eV": 2.43, "dft_eV": 2.4, "difference_as_percent_of_the_gap": -0.4}}, "formation_energy_from_the_elements_in_mid_gap": {"VASP_eV": 2.97, "dft_eV": 2.9, "difference_as_percent": -2.4}, "search_by_charge": {"−2": "It found no state more than 0.05 eV lower."}}}, "HSE06": {"method": {"name": "HSE06 supercell at one k-point, with the atoms relaxed from where r²SCAN left them after a search in PBEsol, and also from where the other hybrid did, and from the structures that were supplied afterwards, and corrected for its size, with r²SCAN's changes of energy in a larger supercell of 190 atoms", "program": "Our DFT code, after the semilocal runs in VASP 6.6.1, with our own scripts for the search, the relaxations and the size correction", "known_error": "As it's run here, against 18 measured levels of s and p elements on a site (13 in Si or Ge), this method was 0.08 eV off on average, or 9% of the gap (36% at worst), and mostly too high, where guessing mid-gap is 32% off. That passed our mark. The tests of the method as it's run here weren't blind: the calculation, and our rules for which values count, were refined after results on those cases had been seen, though nothing was fitted to them. It usually binds a localised hole less deeply than the study in r²SCAN does."}, "values": {"host_band_gap_eV": 8.12, "stable_charges": [2, 1, 0, -1, -2], "transition_levels": [{"charges": "+2/+1", "above_valence_band_eV": 0.31, "below_conduction_band_eV": 7.81}, {"charges": "+1/0", "above_valence_band_eV": 0.82, "below_conduction_band_eV": 7.3}, {"charges": "0/-1", "above_valence_band_eV": 1.18, "below_conduction_band_eV": 6.94}, {"charges": "-1/-2", "above_valence_band_eV": 1.46, "below_conduction_band_eV": 6.66}], "capture_of_a_carrier": {"charge_before": -1, "captures": "electron", "zero_phonon_line_eV": 6.66, "relaxation_energy_eV": 1.4, "mean_phonon_energy_meV": 78, "huang_rhys_factor": 18.0, "classical_barrier_to_nonradiative_capture_eV": 4.93, "emission_peak_if_radiative_eV": 5.26, "emission_width_at_300_K_eV": 0.82}, "further_charges_may_be_stable": true}}, "DD-RSH-CAM": {"method": {"name": "DD-RSH-CAM supercell at one k-point, with the atoms relaxed from where r²SCAN left them after a search in PBEsol, and also from where the other hybrid did, and from the structures that were supplied afterwards, and corrected for its size, with r²SCAN's changes of energy in a larger supercell of 190 atoms", "program": "Our DFT code, after the semilocal runs in VASP 6.6.1, with our own scripts for the search, the relaxations and the size correction", "known_error": "As it's run here, against 16 measured levels of s and p elements on a site (13 in Si or Ge), this method was 0.10 eV off on average, or 10% of the gap (42% at worst), and mostly too high, where guessing mid-gap is 31% off. That passed our mark. It gave no value for 2 more. The tests of the method as it's run here weren't blind: the calculation, and our rules for which values count, were refined after results on those cases had been seen, though nothing was fitted to them. Localised holes have come out over 1 eV too deep, which for Li in MgO is over 150% of the measured depth."}, "values": {"host_band_gap_eV": 9.99, "stable_charges": [2, 1, 0, -1, -2], "transition_levels": [{"charges": "+2/+1", "above_valence_band_eV": 1.67, "below_conduction_band_eV": 8.32}, {"charges": "+1/0", "above_valence_band_eV": 2.08, "below_conduction_band_eV": 7.91}, {"charges": "0/-1", "above_valence_band_eV": 2.43, "below_conduction_band_eV": 7.56}, {"charges": "-1/-2", "above_valence_band_eV": 2.92, "below_conduction_band_eV": 7.07}], "capture_of_a_carrier": {"charge_before": -1, "captures": "electron", "zero_phonon_line_eV": 7.07, "relaxation_energy_eV": 1.68, "mean_phonon_energy_meV": 76, "huang_rhys_factor": 22.0, "classical_barrier_to_nonradiative_capture_eV": 4.34, "emission_peak_if_radiative_eV": 5.39, "emission_width_at_300_K_eV": 0.89}, "further_charges_may_be_stable": true}}}, "agreement": "The functionals r²SCAN, HSE06 and DD-RSH-CAM agree that this defect can turn negative (an acceptor level), but not on whether it can also turn positive (a donor level): in r²SCAN it is stable at a charge of 0, −1 and −2; in HSE06 and DD-RSH-CAM at +2, +1, 0, −1 and −2. A level counts here however deep it is, and needn't dope the crystal. In r²SCAN a state at a disputed charge isn't counted, so that difference may not be real. Further charges may be stable in each. Of the levels that can be compared, (+2/+1) differs most: HSE06 and DD-RSH-CAM put it 4% and 17% of the way up their gaps, and differ by 13% of the gap. Levels that aren't settled in r²SCAN are left out of this comparison, and may differ more. These results aren't independent: they share the structures that were supplied, the hybrids otherwise start from r²SCAN's structures and spins, or from each other's, and try no other charge, and r²SCAN takes HSE06's band edges. At a charge of +1 the two hybrids ended in different structures. Each tried the other's only where its notes say so, and no value of r²SCAN's comes from either. At a charge of +1 their spins differ, with a net moment of 1 μB in HSE06 and 3 μB in DD-RSH-CAM. At a charge of 0 their spins differ, with a net moment of 0 μB in HSE06 and 2 μB in DD-RSH-CAM.", "formation_energy_from_the_elements_in_mid_gap": {"about": "The guest comes from its element at 0 K, and any atom that it replaces returns to its own, so no compound limits their chemical potentials. The Fermi level is in the middle of HSE06's gap, and each method has its own lowest charge there. The elements have r²SCAN's structures and magnetic orders in each method, but for weak moments and moves worth under 0.05 eV, and any change that r²SCAN found in a larger supercell is added in each, unless the notes on HSE06 say otherwise. Unless it's noted otherwise, the r²SCAN and rev-vdW-DF2 values are VASP's, shifted by our DFT code's difference from it on single points in r²SCAN. The HSE06 value comes from the same code and supercells as its levels, with no dispersion forces. The rev-vdW-DF2 value comes from single points in VASP on r²SCAN's structures and spins, at each charge within 0.5 eV of the lowest in r²SCAN. HSE06's and rev-vdW-DF2's formation energies haven't been checked against measurements.", "r²SCAN": {"program": "VASP, shifted towards our DFT code", "charge": -2, "energy_eV": 2.9}, "HSE06": {"program": "our DFT code", "charge": -2, "energy_eV": 2.69, "by_charge_with_fermi_level_at_valence_band_top_eV": {"+2": 7.04, "+1": 7.35, "0": 8.18, "−1": 9.36, "−2": 10.81}}, "rev-vdW-DF2": {"program": "VASP, shifted towards our DFT code", "charge": -2, "energy_eV": 2.73}, "agreement": {"on_the_sign": "they agree", "spread_eV": 0.21, "spread_as_percent_of_the_mean_size": 8}}, "explaining_quantities": {"about": "These are for the first supercell, and the charges that came out stable, except those whose energy is only an estimate. Each functional relaxes from the last one's structure, and stops once it's predicted to gain under 8 meV more (16 in r²SCAN, after its first step), so distances may be a few hundredths of an Å off its own minimum, or still the last one's. One k-point can split bonds that should be equal, by as much as 6% for a soft centre in a narrow gap, and so a splitting of that size doesn't show a real distortion. A guest's move off its site may be false too. Orbitals are Kohn–Sham ones at the supercell's one k-point, which misses the band edges, and count from that functional's own valence-band top with no correction for the cell's charge, so they aren't transition levels. The nearest atoms needn't all be bonded.", "host_band_edges_on_r²SCAN's_structure_with_the_mean_potentials_aligned": {"r²SCAN": {"valence_band_top_eV": 0.0, "conduction_band_bottom_eV": 7.15}, "HSE06": {"valence_band_top_eV": -0.88, "conduction_band_bottom_eV": 7.23}}, "host_static_permittivity_in_r²SCAN_principal_values": [9.4, 9.4, 11.4], "r²SCAN": {"moments_and_shares": "within VASP's atomic spheres", "nearest_atoms_of_the_replaced_atom_Å": {"O": [1.86, 1.86, 1.86, 1.97, 1.97, 1.97]}, "by_charge": {"-1": {"nearest_atoms_Å": {"O": [1.83, 1.9, 1.9, 2.18, 2.21, 2.4]}, "guest_off_its_site_Å": 0.26, "largest_move_of_a_host_atom_Å": 0.21, "percent_of_the_trapped_carrier_on_the_guest": 0}, "-2": {"no_atom_moved_in_this_functional": true, "nearest_atoms_Å": {"O": [1.91, 1.91, 1.91, 2.16, 2.16, 2.16]}, "guest_off_its_site_Å": 0.13, "largest_move_of_a_host_atom_Å": 0.14, "the_cell's_moment_μB": 0, "highest_filled_orbital": {"eV": 0.54, "percent_on_the_guest": 0}, "lowest_empty_orbital": {"eV": 8.25, "percent_on_the_guest": 0}}}}, "HSE06": {"moments_and_shares": "Hirshfeld's and Voronoi's, in our DFT code", "nearest_atoms_of_the_replaced_atom_Å": {"O": [1.86, 1.86, 1.86, 1.97, 1.97, 1.97]}, "by_charge": {"+2": {"nearest_atoms_Å": {"O": [1.78, 1.84, 1.87, 1.91, 2.08], "Al": [2.5]}, "guest_off_its_site_Å": 0.35, "largest_move_of_a_host_atom_Å": 0.82, "the_cell's_moment_μB": 2, "moment_on_the_guest_μB": 0.01, "highest_filled_orbital": {"eV": 0.06, "percent_on_the_guest": 2}, "lowest_empty_orbital": {"eV": 1.63, "percent_on_the_guest": 2}}, "+1": {"nearest_atoms_Å": {"O": [1.79, 1.79, 1.86, 1.97, 2.11], "Al": [2.55]}, "guest_off_its_site_Å": 0.42, "largest_move_of_a_host_atom_Å": 0.8, "the_cell's_moment_μB": 1, "moment_on_the_guest_μB": 0.0, "highest_filled_orbital": {"eV": 0.16, "percent_on_the_guest": 2}, "lowest_empty_orbital": {"eV": 1.99, "percent_on_the_guest": 1}}, "0": {"nearest_atoms_Å": {"O": [1.81, 1.86, 1.87, 1.96, 2.08, 2.37]}, "guest_off_its_site_Å": 0.32, "largest_move_of_a_host_atom_Å": 0.81, "the_cell's_moment_μB": 0, "highest_filled_orbital": {"eV": 0.3, "percent_on_the_guest": 1}, "lowest_empty_orbital": {"eV": 5.89, "percent_on_the_guest": 0}}, "-1": {"no_atom_moved_in_this_functional": true, "nearest_atoms_Å": {"O": [1.83, 1.9, 1.9, 2.18, 2.21, 2.4]}, "guest_off_its_site_Å": 0.26, "largest_move_of_a_host_atom_Å": 0.21, "the_cell's_moment_μB": 1, "moment_on_the_guest_μB": 0.0, "highest_filled_orbital": {"eV": 0.33, "percent_on_the_guest": 2}, "lowest_empty_orbital": {"eV": 1.84, "percent_on_the_guest": 1}}, "-2": {"nearest_atoms_Å": {"O": [1.91, 1.91, 1.91, 2.17, 2.17, 2.17]}, "guest_off_its_site_Å": 0.14, "largest_move_of_a_host_atom_Å": 0.14, "the_cell's_moment_μB": 0, "highest_filled_orbital": {"eV": 0.43, "percent_on_the_guest": 1}, "lowest_empty_orbital": {"eV": 9.23, "percent_on_the_guest": 0}}}}, "DD-RSH-CAM": {"moments_and_shares": "Hirshfeld's and Voronoi's, in our DFT code", "nearest_atoms_of_the_replaced_atom_Å": {"O": [1.86, 1.86, 1.86, 1.97, 1.97, 1.97]}, "by_charge": {"+2": {"nearest_atoms_Å": {"O": [1.79, 1.85, 1.88, 1.91, 2.09, 2.48]}, "guest_off_its_site_Å": 0.35, "largest_move_of_a_host_atom_Å": 0.83, "the_cell's_moment_μB": 2, "moment_on_the_guest_μB": 0.01, "highest_filled_orbital": {"eV": 0.01, "percent_on_the_guest": 2}, "lowest_empty_orbital": {"eV": 4.58, "percent_on_the_guest": 3}}, "+1": {"nearest_atoms_Å": {"O": [1.9, 1.92, 2.01, 2.06, 2.16, 2.19]}, "guest_off_its_site_Å": 0.18, "largest_move_of_a_host_atom_Å": 0.21, "the_cell's_moment_μB": 3, "moment_on_the_guest_μB": 0.03, "highest_filled_orbital": {"eV": 0.0, "percent_on_the_guest": 1}, "lowest_empty_orbital": {"eV": 4.53, "percent_on_the_guest": 4}}, "0": {"nearest_atoms_Å": {"O": [1.91, 1.93, 1.95, 2.06, 2.14, 2.17]}, "guest_off_its_site_Å": 0.18, "largest_move_of_a_host_atom_Å": 0.2, "the_cell's_moment_μB": 2, "moment_on_the_guest_μB": 0.02, "highest_filled_orbital": {"eV": 0.1, "percent_on_the_guest": 2}, "lowest_empty_orbital": {"eV": 4.54, "percent_on_the_guest": 4}}, "-1": {"nearest_atoms_Å": {"O": [1.83, 1.91, 1.92, 2.21, 2.25, 2.42]}, "guest_off_its_site_Å": 0.29, "largest_move_of_a_host_atom_Å": 0.21, "the_cell's_moment_μB": 1, "moment_on_the_guest_μB": 0.01, "highest_filled_orbital": {"eV": 0.26, "percent_on_the_guest": 1}, "lowest_empty_orbital": {"eV": 4.87, "percent_on_the_guest": 2}}, "-2": {"nearest_atoms_Å": {"O": [1.92, 1.93, 1.93, 2.18, 2.18, 2.18]}, "guest_off_its_site_Å": 0.15, "largest_move_of_a_host_atom_Å": 0.15, "the_cell's_moment_μB": 0, "highest_filled_orbital": {"eV": 0.36, "percent_on_the_guest": 1}, "lowest_empty_orbital": {"eV": 11.19, "percent_on_the_guest": 0}}}}}, "structure": {"host": {"relaxed_in": "r²SCAN", "relaxed_by": "our DFT code", "cell": {"a": 4.759, "c": 12.996}, "sites": [["Al", "12c", 0, 0, 0.1481], ["O", "18e", 0.3064, 0, 0.25]], "starting_structure": "a measured one from the Crystallography Open Database"}, "defect_in_r²SCAN": {"supercell_vectors_Å": [[-4.759, -8.244, 0.0], [-9.519, 0.0, 0.0], [-4.759, -2.748, -8.664]], "the_16_nearest_atoms_from_the_guest_by_charge_Å": {"-1": [["O", 0.75, -1.54, -0.64], ["O", 0.94, 1.53, -0.6], ["O", -1.78, 0.23, -0.62], ["O", -0.77, -1.21, 1.64], ["O", 1.46, 0.1, 1.66], ["O", -0.85, 1.45, 1.71], ["Al", -0.02, -2.58, 0.72], ["Al", 2.27, 1.41, 0.72], ["Al", 0.01, 0.02, 2.83], ["Al", -2.44, 1.42, 0.64], ["Al", 2.34, -1.31, -1.42], ["Al", -2.39, -1.28, -1.41], ["O", -1.49, -2.67, -0.59], ["O", 3.07, 0.18, -0.59], ["Al", -0.01, 2.81, -1.42], ["O", -0.94, -1.3, -2.76]], "-2": [["O", -1.75, 0.14, -0.74], ["O", 0.76, -1.58, -0.74], ["O", 0.99, 1.45, -0.74], ["O", 1.52, 0.0, 1.53], ["O", -0.76, 1.32, 1.53], ["O", -0.76, -1.32, 1.54], ["Al", 0.0, 0.0, 2.64], ["Al", 0.0, -2.65, 0.6], ["Al", 2.29, 1.33, 0.61], ["Al", -2.3, 1.32, 0.61], ["Al", 2.36, -1.37, -1.53], ["Al", -2.37, -1.35, -1.53], ["Al", 0.01, 2.73, -1.53], ["O", -1.47, -2.75, -0.71], ["O", 3.12, 0.1, -0.71], ["O", -1.65, 2.65, -0.71]]}}}, "notes": {"on all the methods": ["Charges from +2 to −2 were calculated, in a supercell of 80 atoms whose images lie 9.5 Å apart. There, at one mean-value k-point, away from Γ, VASP relaxed 66 defect structures with PBEsol, and then, with r²SCAN, the best at each charge that the defect held. A relaxation stops, often at its first step in the second functional, once it is predicted to gain under 4 meV more in the first or 8 meV in the second (16 after its first step), and that gain is counted. One that runs out of steps may have up to 50 meV left. The size correction (after Kumagai and Oba) uses a static permittivity of 9.4 to 11.4 by axis. Of the structures in PBEsol, 32 began from random distortions, at charges of +2, +1, 0 and −2, and one of these came to no usable end. Where PBEsol left other forms near the best there, the lowest few were relaxed in r²SCAN too. Last, two in PBEsol began from the best structure of a nearby charge. That stage found no clearly lower state that is counted. After all that, three more structures were supplied, since other runs of ours suggested a lower state or a further stable charge. At +2, +1 and 0 there were three from a separate search of ours for the same defect, in r²SCAN and HSE06, whose moves of the atoms were copied from a wider supercell. Each was relaxed in r²SCAN in the first supercell and, if it was sound there, in the larger one, which decides. At +2 and 0 it gave no clearly lower state that is counted in r²SCAN.", "Only the nearest neighbours are listed, so longer bonds may be left out.", "Every value leaves out spin–orbit coupling, which in r²SCAN hardly changes the host's gap.", "The host was relaxed with its symmetry kept. On a coarser k-mesh that both codes took, VASP's gap with the supercell's PAW files differs from our DFT code's in HSE06 by −0.025 eV (−0.3%), and in DD-RSH-CAM by −0.117 eV (−1.2%). The conduction-band bottom is set by our DFT code's gap, so depths below it from VASP's cells would change by as much against VASP's own.", "DD-RSH-CAM's share of exact exchange comes from the electronic permittivity in r²SCAN, and wasn't made self-consistent. Fitted to the screening in the random-phase approximation on r²SCAN's bands, its inverse range is 1.56 Å⁻¹.", "The search can still miss a lower structure. In 91 settled defects of a random sample, twelve further random starting structures at each charge that they held lowered the least energy at some Fermi level by over 0.1 eV in 11, in r²SCAN's first supercell. The median of those falls was 0.4 eV (17% of the gap), and the largest 1.9 eV. Counting unstable charges too, 27 of 424 states fell by over 0.1 eV. This record's values include no such further random structures.", "To scale any error here, 0.1 eV is 1.2% of this crystal's gap in HSE06. The tests and other runs of ours that the methods' notes cite mostly used earlier builds of the programs."], "on r²SCAN": ["Aligned by the mean electrostatic potential, HSE06's valence-band top lies 0.88 eV below r²SCAN's, and its conduction-band bottom 0.07 eV above r²SCAN's, whose gap is 7.15 eV with the supercell's settings. Unless it is said below, a deep level stays put while those edges move, so its depth changes by that edge's shift.", "With r²SCAN, VASP also relaxed the states that are stable or nearly so in a larger supercell, of 190 atoms whose images lie 12.7 Å apart, and corrected them likewise. That changed their energies by −0.04 eV at −1 with the hole trapped, −0.02 eV at −1 with the hole trapped in another way and −0.09 eV at −2. The results include those changes, while the structures and the relaxation that follows a capture are the first cell's. Any other charge takes the change of the nearest one that was repeated without a trapped carrier. Counting from the valence-band top, the first cell alone gave (0/−1) not settled; (−1/−2) at 2.48 eV.", "The level (0/−1) isn't given: a further hole may well be held like the one before it, but this method can't show how deeply. At the level (−1/−2) the hole is localised on a single O (one with 3 Al and 1 Li neighbours). Its energy is taken from the orbital that it empties, in the distorted cell with that orbital filled, since r²SCAN would spread it out, and moves with the valence-band top from r²SCAN to HSE06. It isn't known whether the defect can turn positive.", "At a charge of −2, it has 6 O at 1.91 to 2.16 Å, where Al had 6 O at 1.86 to 1.97 Å. At a charge of −1 the defect has the localised hole. 78% of its orbital is on one O, with 8% on another O nearby. The first O's 3 bonds to Al, of 1.79 to 1.88 Å, lengthen by between 0.08 and 0.13 Å, and its bond to Li, of 2.16 Å, lengthens by 0.24 Å.", "At a charge of −1 the defect can capture an electron from the conduction-band bottom, which frees 5.68 eV. The atoms then move, by 1.4 amu^½ Å in mass-weighted distance, and give 1.41 eV to phonons, so the emission peaks at 4.27 eV. Of that relaxation, 0.42 eV is the correction for the cell's size, mostly for the ions' polarisation beyond it. The motion and its forces are only those within the cell. By the forces that set off that motion, the phonons' mean energy is 78 meV, and so the Huang–Rhys factor is 18. That makes the band 0.78 eV wide at half its height in the cold, and 0.82 eV at 300 K. The two states' parabolas cross 3.2 eV up, which is the classical barrier to capture without light. Any error in HSE06's gap passes into these energies. Stiff modes rule the phonons' mean energy, so the Huang–Rhys factor is a lower bound. In our tests of an earlier version of this method in GaN, emission peaks were 0.15 to 0.9 eV too low, or 4 to 26% of its gap.", "These further numbers aren't settled. States at a charge of +2 and 0 aren't counted, since this method can't put a further, loosely held hole on the same footing as the trapped first one. If they are counted, then by r²SCAN's own states, at +2, +1, 0, −1 and −2, without the trapped one, (+2/0) lies 0.14 eV above the valence-band top, and (0/−1) lies 1.33 eV above the valence-band top.", "By this method a hole also traps itself in the perfect crystal, by 0.80 eV, so no more than the rest of its depth binds it to the defect.", "These numbers aren't settled, and are only for information. With the Fermi level at the valence-band top, the formation energy came out at 5.15 eV or less at a charge of 0. A bound isn't a run's energy, but that of the next charge with a weakly bound carrier added.", "O₂ is taken as no richer than at 1000 K and 1 bar, and all else is at 0 K. With the Fermi level less than 4.22 eV below the conduction-band bottom its energy is below zero, so it would form until it had pushed the Fermi level back.", "HSE06 often makes so wide a gap too narrow, by a few tenths of an eV or, in the widest, by over 2 eV, so levels may lie further from one edge or both than is given, and one just inside the true gap may be missed. The edges' error also passes into the formation energies of charged states, and of those with a shallow or localised carrier.", "The chemical potentials rest on energies at 0 K in r²SCAN, by our DFT code, of the elements, the host and any competing phases, each relaxed within its symmetry and searched for lower magnetic states in small cells. Those phases were picked from lists of known and predicted crystals by earlier calculations and learned potentials' estimates, so one may have been missed. Unmeasured cells that seem to be only the host with a little of the guest weren't counted.", "The potentials depend on a compound of which our lists have no measured structure. If it isn't really so stable, the defect would usually cost less."], "on HSE06": ["Our DFT code then relaxed the perfect cell and ten of the defect's structures in HSE06, on the same lattice. The perfect cell's atoms hardly moved. The valence-band top and the gap of 8.12 eV are HSE06's by our DFT code for the crystal's own cell, whose atoms were relaxed likewise, but on a k-mesh and with its symmetry kept. That widened the gap by 0.01 eV.", "At each structure's end our DFT code searched for a lower electronic state, with the net spin free. The atoms were held in that search, so it can miss a state that is lower only once they have moved. For the states that count it found none more than 0.03 eV lower.", "At a charge of 0 the defect was also relaxed from the structure and spin that it has in DD-RSH-CAM, which gave no clearly lower state that it holds tightly. Last, this hybrid relaxed the defect straight from each supplied structure. At +2, +1 and 0 that gave the state that counts, whose gain on relaxing is from there.", "With r²SCAN, VASP also relaxed the states that are stable or nearly so in a larger supercell, of 190 atoms whose images lie 12.7 Å apart, and corrected them likewise. That changed their energies by −0.04 eV at −1 and −0.09 eV at −2. HSE06 wasn't run in that cell, and its energies at those charges are given the same changes. Any other charge takes the change of the nearest one that was repeated without a trapped carrier. Where its own hole is spread and not trapped, that state takes the change of the one without it. But the hybrid's state takes +0.01 eV at +2, +0.09 eV at +1 and +0.08 eV at 0 instead, which is r²SCAN's change for another of its structures or spins.", "As the Fermi level rises through the gap, the defect's charge goes from +2 to +1, then 0, then −1, then −2. (+2/+1) lies 0.31 eV above the valence-band top and 7.81 eV below the conduction-band bottom. (+1/0) lies 0.82 eV above the valence-band top and 7.30 eV below the conduction-band bottom. (0/−1) lies 1.18 eV above the valence-band top and 6.94 eV below the conduction-band bottom. (−1/−2) lies 1.46 eV above the valence-band top and 6.66 eV below the conduction-band bottom.", "Counting from the valence-band top, the study from r²SCAN's energies, in HSE06's gap of 8.11 eV on r²SCAN's structure, has (0/−1) not settled; (−1/−2) at 2.43 eV. That study's energy at a charge of −1 isn't plain r²SCAN's, whose self-interaction tends to spread a carrier. The trapped hole's energy is taken from its orbital, as calculated in the same structure without that carrier.", "At a charge of −2, it has 6 O at 1.91 to 2.17 Å, where Al had 6 O at 1.86 to 1.97 Å. At a charge of −1, with one unpaired electron and 72% of the atoms' spin on one O, it has 5 O at 1.83 to 2.21 Å, where Al had 6 O at 1.86 to 1.97 Å (of which 1 O is now 2.40 Å away), and lies 0.3 Å off the site. At a charge of 0, it has 5 O at 1.81 to 2.08 Å, where Al had 6 O at 1.86 to 1.97 Å (of which 1 O is now 2.37 Å away), and lies 0.3 Å off the site, and one O atom has moved 0.8 Å off its site, and two O have formed a bond of 1.48 Å. At a charge of +1, with one unpaired electron and 66% of the atoms' spin on one O, it has 5 O at 1.79 to 2.11 Å, where Al had 6 O at 1.86 to 1.97 Å (of which 1 O is now 2.64 Å away), and lies 0.4 Å off the site, and one O atom has moved 0.8 Å off its site, and two O have formed a bond of 1.48 Å. At a charge of +2, with two unpaired electrons and 68% of the atoms' spin on two O, it has 5 O at 1.78 to 2.08 Å, where Al had 6 O at 1.86 to 1.97 Å (of which 1 O is now 2.51 Å away), and lies 0.3 Å off the site, and one O atom has moved 0.8 Å off its site, and two O have formed a bond of 1.48 Å.", "The defect's own relaxation in HSE06 gained 0.24 eV at +2, 0.18 eV at +1, 0.19 eV at 0, 0.00 eV at −1 and 0.01 eV at −2. With self-interaction taken out, the study in r²SCAN traps a hole 2.43 eV from the valence-band top, at a charge of −1. Methods can differ by half an eV or more on such a carrier, even on one structure.", "At a charge of −1 the defect can capture an electron from the conduction-band bottom, which frees 6.66 eV. The atoms then move, by 1.4 amu^½ Å in mass-weighted distance, and give 1.40 eV to phonons, so the emission peaks at 5.26 eV. Of that relaxation, 0.43 eV is the correction for the cell's size, mostly for the ions' polarisation beyond it. The motion and its forces are only those within the cell. By the forces that set off that motion, the phonons' mean energy is 78 meV, and so the Huang–Rhys factor is 18. That makes the band 0.78 eV wide at half its height in the cold, and 0.82 eV at 300 K. The two states' parabolas cross 4.9 eV up, which is the classical barrier to capture without light. Any error in HSE06's gap passes into these energies. Stiff modes rule the phonons' mean energy, so the Huang–Rhys factor is a lower bound. This hybrid's light, as it's calculated here, wasn't checked against measurement.", "HSE06 often makes so wide a gap too narrow, by a few tenths of an eV or, in the widest, by over 2 eV, so levels may lie further from one edge or both than is given, and one just inside the true gap may be missed.", "The search didn't go past a charge of +2, at which two O are bonded to each other. Such a state can often take a further hole, so a higher charge may be stable.", "The search can miss holes that are trapped on separate anions, and the hybrid was given a further start for them only where its notes say so, on one choice of atoms. So a state with several holes may lie lower than any here, by some tenths of an eV or more, which would move or add levels on the valence band's side.", "This Li has no valence electron left to give once the defect's charge is −2, so at 0 the further holes are on the host's atoms."], "on DD-RSH-CAM": ["Our DFT code then relaxed the perfect cell and ten of the defect's structures in DD-RSH-CAM, on the same lattice. The perfect cell's atoms hardly moved. The valence-band top and the gap of 9.99 eV are DD-RSH-CAM's by our DFT code for the crystal's own cell, whose atoms were relaxed likewise, but on a k-mesh and with its symmetry kept. That widened the gap by 0.01 eV. DD-RSH-CAM's share of exact exchange falls from 100% at short range to 32% at long range, which is the inverse of the crystal's electronic permittivity, and is half way between at 0.3 Å.", "At each structure's end our DFT code searched for a lower electronic state, with the net spin free. The atoms were held in that search, so it can miss a state that is lower only once they have moved. For the states that count it found none more than 0.03 eV lower.", "At a charge of 0 the defect was also relaxed from the structure and spin that it has in HSE06, which gave no clearly lower state that it holds tightly. Last, this hybrid relaxed the defect straight from each supplied structure. At +2 that gave the state that counts, whose gain on relaxing is from there. At +1 and 0 that gave no clearly lower state that is counted.", "With r²SCAN, VASP also relaxed the states that are stable or nearly so in a larger supercell, of 190 atoms whose images lie 12.7 Å apart, and corrected them likewise. That changed their energies by −0.04 eV at −1 and −0.09 eV at −2. DD-RSH-CAM wasn't run in that cell, and its energies at those charges are given the same changes. Any other charge takes the change of the nearest one that was repeated without a trapped carrier. Where its own hole is spread and not trapped, that state takes the change of the one without it. But the hybrid's state takes +0.01 eV at +2 instead, which is r²SCAN's change for another of its structures or spins.", "As the Fermi level rises through the gap, the defect's charge goes from +2 to +1, then 0, then −1, then −2. (+2/+1) lies 1.67 eV above the valence-band top and 8.32 eV below the conduction-band bottom. (+1/0) lies 2.08 eV above the valence-band top and 7.91 eV below the conduction-band bottom. (0/−1) lies 2.43 eV above the valence-band top and 7.56 eV below the conduction-band bottom. (−1/−2) lies 2.92 eV above the valence-band top and 7.07 eV below the conduction-band bottom.", "Counting from the valence-band top, the study from r²SCAN's energies, in HSE06's gap of 8.1 eV, has (0/−1) not settled; (−1/−2) at 2.43 eV. That puts (−1/−2) 5.68 eV below HSE06's conduction-band bottom. That study's energy at a charge of −1 isn't plain r²SCAN's, whose self-interaction tends to spread a carrier. The trapped hole's energy is taken from its orbital, as calculated in the same structure without that carrier.", "At a charge of −2, it has 6 O at 1.92 to 2.18 Å, where Al had 6 O at 1.86 to 1.97 Å. At a charge of −1, with one unpaired electron and 83% of the atoms' spin on one O, it has 4 O at 1.83 to 2.21 Å, where Al had 6 O at 1.86 to 1.97 Å (of which 2 O are now 2.25 to 2.42 Å away), and lies 0.3 Å off the site. At a charge of 0, with two unpaired electrons and 80% of the atoms' spin on two O, it has 6 O at 1.91 to 2.17 Å, where Al had 6 O at 1.86 to 1.97 Å. At a charge of +1, with three unpaired electrons and 81% of the atoms' spin on three O, it has 6 O at 1.90 to 2.19 Å, where Al had 6 O at 1.86 to 1.97 Å. At a charge of +2, with two unpaired electrons and 80% of the atoms' spin on two O, it has 5 O at 1.79 to 2.09 Å, where Al had 6 O at 1.86 to 1.97 Å (of which 1 O is now 2.48 Å away), and lies 0.3 Å off the site, and one O atom has moved 0.8 Å off its site, and two O have formed a bond of 1.46 Å.", "The defect's own relaxation in DD-RSH-CAM gained 0.30 eV at +2, 1.64 eV at +1, 1.56 eV at 0, 0.04 eV at −1 and 0.03 eV at −2. With self-interaction taken out, the study in r²SCAN traps a hole 2.43 eV from the valence-band top, at a charge of −1. Methods can differ by half an eV or more on such a carrier, even on one structure.", "At a charge of −1 the defect can capture an electron from the conduction-band bottom, which frees 7.07 eV. The atoms then move, by 1.7 amu^½ Å in mass-weighted distance, and give 1.68 eV to phonons, so the emission peaks at 5.39 eV. Of that relaxation, 0.45 eV is the correction for the cell's size, mostly for the ions' polarisation beyond it. The motion and its forces are only those within the cell. By the forces that set off that motion, the phonons' mean energy is 76 meV, and so the Huang–Rhys factor is 22. That makes the band 0.84 eV wide at half its height in the cold, and 0.89 eV at 300 K. The two states' parabolas cross 4.3 eV up, which is the classical barrier to capture without light. Any error in DD-RSH-CAM's gap passes into these energies. Stiff modes rule the phonons' mean energy, so the Huang–Rhys factor is a lower bound. This hybrid's light, as it's calculated here, wasn't checked against measurement.", "In our tests on oxides of Zn, Cd or main-group metals, DD-RSH-CAM's gap was usually wider than the measured one, in nine of them by 0.7 eV on average. So this gap may be too wide, and levels may lie nearer one edge or both than is given.", "The search didn't go past a charge of +2, at which two O are bonded to each other. Such a state can often take a further hole, so a higher charge may be stable.", "The search can miss holes that are trapped on separate anions, and the hybrid was given a further start for them only where its notes say so, on one choice of atoms. So a state with several holes may lie lower than any here, by some tenths of an eV or more, which would move or add levels on the valence band's side.", "At a charge of +2, some of the holes are in a bond between the host's own O atoms. In DD-RSH-CAM the lowest such bond that we found in the perfect crystal, calculated likewise, has its own level (+2/0) 1.26 eV above the valence-band top. To move two of the defect's holes into one far away would cost 1.17 eV at +2 (by that bond's energy in the first supercell)."]}, "run_times": ["HSE06 single point, with a search for lower states, in our DFT code (80 atoms): 145 s on 8 vCPUs (AMD EPYC).", "HSE06 relaxation, with a search for lower states, in our DFT code, 3 runs (80 atoms): 60 to 1,280 s each on 8 vCPUs (AMD EPYC, Intel Xeon).", "HSE06 band edges of the host in our DFT code (10 atoms): 10 s on 16 vCPUs (AMD EPYC).", "HSE06 relaxation of the host's own cell in our DFT code (10 atoms): 27 s on 8 vCPUs (Intel Xeon).", "HSE06 band edges of the host in our DFT code (10 atoms): 23 s on 8 vCPUs (AMD EPYC).", "HSE06 relaxation, with a search for lower states, in our DFT code, 7 runs (80 atoms): 13 to 45 s each on one H200.", "DD-RSH-CAM single point, with a search for lower states, in our DFT code (80 atoms): 190 s on 8 vCPUs (AMD EPYC).", "DD-RSH-CAM relaxation, with a search for lower states, in our DFT code, 3 runs (80 atoms): 142 to 1,098 s each on 8 vCPUs (AMD EPYC, Intel Xeon).", "DD-RSH-CAM band edges of the host in our DFT code (10 atoms): 16 s on 16 vCPUs (AMD EPYC).", "DD-RSH-CAM relaxation of the host's own cell in our DFT code (10 atoms): 128 s on 8 vCPUs (Intel Xeon).", "DD-RSH-CAM band edges of the host in our DFT code (10 atoms): 110 s on 8 vCPUs (Intel Xeon).", "DD-RSH-CAM relaxation, with a search for lower states, in our DFT code, 7 runs (80 atoms): 19 to 45 s each on one H200.", "HSE06 relaxation, with a search for lower states, in our DFT code (80 atoms): 31 s on one H100.", "HSE06 single point, with a search for lower states, in our DFT code (80 atoms): 13 s on one H200.", "DD-RSH-CAM relaxation, with a search for lower states, in our DFT code (80 atoms): 38 s on one H100.", "DD-RSH-CAM single point, with a search for lower states, in our DFT code (80 atoms): 11 s on one H200.", "HSE06 single point of a reference in our DFT code, 2 runs (1 atoms): 10 to 11 s each on 8 vCPUs (AMD EPYC).", "r²SCAN single point, with a search for lower states, in our DFT code, 3 runs (80 atoms): 42 to 78 s each on 8 vCPUs (Intel Xeon).", "r²SCAN single point of a reference in our DFT code, 2 runs (1 atoms): 3 s each on 8 vCPUs (AMD EPYC)."]}